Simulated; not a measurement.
{"formula": "Cs2CdNiF6", "space_group": "Fm-3m", "property": "magnetic ground state among collinear orders", "method": {"name": "r²SCAN+U (U = 2.4 eV on Ni)", "program": "dft", "known_error": "On oxides and halides with a U in our tests, it told rightly whether a magnet has a net moment or is an antiferromagnet in 158 of 184, missed measured ordered moments by 0.3 μB on average, and gave an order to 10 of 11 that really have none. Its competing phases and elements may have used any of our builds. Put on one zero, their energies agreed within 0.13 meV per atom in nine of ten, but about one magnetic run in fifty ended in another state."}, "notes": ["The moments are spins alone, and a site's is that within a sphere whose radius is about 0.4 of its atom's shortest bond.", "In our tests on five chlorides and bromides, the gap in r²SCAN with a U was up to 1.5 eV too narrow. We have tested no fluoride, whose gap may be several eV too narrow."], "caution": "Some of these results are doubtful; see the notes after them.", "structure": {"cell": {"a": 8.641}, "sites": [["Cs", "8c", 0.25, 0.25, 0.25], ["Cd", "4a", 0, 0, 0], ["Ni", "4b", 0.5, 0.5, 0.5], ["F", "24e", 0.2624, 0, 0]], "relaxed_in": "r²SCAN+U (U = 2.4 eV on Ni)", "starting_structure": "a calculated one from the Alexandria database"}, "values": {"magnetic_order": "antiferromagnetic", "kind_of_order_is_decided_in_this_method": true, "net_moment_μB_per_formula_unit": 0.0, "site_moments_μB": {"Ni": [1.76, -1.76]}, "list_of_orders": [{"order": "the ground state's order (spins opposed in 2/3 of the Ni–Ni pairs at 6.11 Å)", "energy_meV_per_magnetic_atom": -2.8}, {"order": "spins opposed in half of the Ni–Ni pairs at 6.11 Å", "energy_meV_per_magnetic_atom": -2.0}, {"order": "parallel spins", "energy_meV_per_magnetic_atom": 0}, {"order": "no moments", "energy_meV_per_magnetic_atom": 2910}]}, "ground_state": {"method": "r²SCAN+U", "program": "dft", "energy_above_hull_meV_per_atom": 17}, "notes_on_the_results": {"notes": ["By their coarse meshes of k-points, the list's energies can be several meV off.", "Spins are opposed in 2/3 of the Ni–Ni pairs at 6.11 Å and in none at 8.64 Å. The spins form alternating (100) layers, 4.3 Å apart. With its spins parallel, the net moment is 2.00 μB per formula unit, which counts the spin outside the spheres too.", "This is the lowest state found from four collinear starts. The list's distances and energies, per Ni, are from rougher runs with fewer k-points, on the structure relaxed from parallel spins. With the full k-points, and relaxed only where that promised a gain, this state lies 2.8 meV per Ni below parallel spins. Relaxing this order promised next to no gain, so its structure is the one to which the parallel start relaxed. In the list, the state at +2910 is a metal."]}}